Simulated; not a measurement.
{"formula": "Ca2Pt3O8", "space_group": "C2/m", "property": "lattice thermal conductivity", "of": {"temperature_K": 300}, "method": {"name": "the phonons' Boltzmann equation with three-phonon, four-phonon and isotope scattering, and wave-like tunnelling between branches, on forces from r²SCAN", "program": "The DFT code, phono3py 4.13 and FourPhonon 1.3, with our own scripts for the force constants", "known_error": "In our test of r²SCAN near 300 K on 44 crystals that are bonded in three dimensions, it lay typically 13% above single crystals' measured values and 50% above polycrystals', and one in ten was off by a factor of 2."}, "notes": ["The conductivity is a mean over directions, for the perfect lattice as it is at 0 K, whether or not that survives to this temperature.", "The force constants were fitted to the forces in 108 randomly displaced supercells, with Born charges found by perturbation theory with r²SCAN.", "The strongest bonds set the cubic forces' share, which says little of a loosely held atom.", "The carriers' medians are weighted by the heat that each mode carries, and that of the free path needn't be the product of the other two. These medians follow whichever modes still carry the heat, so more scattering can raise them.", "The carriers' speed along a direction is only its part that way, and the figures that name no direction are of the mean.", "Branches are counted from the lowest at each wavevector.", "The phonons' mesh has 630 wavevectors, and a listed mode's share of the heat is that of all its equivalent wavevectors together. The modes nearest Γ also stand for the longer waves that the mesh misses, so their shares, and those of the lowest frequencies, depend on the mesh.", "Tunnelling between branches is in the conductivity, and is left out of the shares of the heat and of the medians.", "The grains' walls are taken to scatter every phonon. The values by axis within one grain include tunnelling.", "The crystal is taken as perfectly ordered, and any mixing of its elements on one kind of site, as in a solid solution, would usually lower the conductivity, and greatly if their masses differ widely.", "An element's sites are numbered in the order in which the structure lists them.", "Wavevectors q are in the reciprocal axes of the conventional cell.", "The values leave out spin–orbit coupling.", "The remaining notes are on the crystal's structure and ground state.", "In our tests on compounds of Rh, Ir, Pd, Pt or Au with oxygen or a halogen, the gap in r²SCAN was typically 30 to 50% narrower than HSE06's, which may itself be too wide."], "structure": {"cell": {"a": 11.018, "b": 6.231, "c": 5.289, "beta": 110.29}, "sites": [["Ca", "4i", 0.2812, 0, 0.8451], ["Pt", "2a", 0, 0, 0], ["Pt", "4h", 0, 0.2537, 0.5], ["O", "4i", 0.097, 0, 0.4056], ["O", "4i", 0.3989, 0, 0.5644], ["O", "8j", 0.1083, 0.223, 0.8951]], "relaxed_in": "r²SCAN", "starting_structure": "a calculated one from the Alexandria database"}, "values": {"conductivity_W_per_m_K": 18, "conductivity_by_axis_W_per_m_K": {"a": 11, "b": 22, "c": 23}, "principal_conductivities_W_per_m_K": [9.7, 22, 23], "isotopically_pure_conductivity_W_per_m_K": 18, "conductivity_in_100_nm_grains_W_per_m_K": 9.3, "conductivity_by_axis_within_one_100_nm_grain_W_per_m_K": {"a": 5.6, "b": 11, "c": 12}, "frequency_below_which_heat_is_carried_in_100_nm_grains_cm-1": {"50%": 90, "90%": 203}, "percent_of_heat_by_the_lowest_three_branches_in_100_nm_grains": 58, "lattice_thermal_diffusivity_mm2_per_s": 7.6, "isochoric_heat_capacity_MJ_per_m3_K": 2.37, "heat_carriers": {"median_free_path_nm": 84, "median_speed_km_per_s": 2.6, "median_lifetime_ps": 26, "percent_of_heat_capacity_that_carries_half_the_heat": 1.5}, "heat_carriers_along_the_best_direction": {"median_speed_km_per_s": 2.1, "median_lifetime_ps": 22, "percent_of_heat_capacity_that_carries_half_the_heat": 1.2}, "heat_carriers_along_the_worst_direction": {"median_speed_km_per_s": 1.7, "median_lifetime_ps": 42, "percent_of_heat_capacity_that_carries_half_the_heat": 0.45}, "frequency_below_which_heat_is_carried_cm-1": {"50%": 60, "90%": 156}, "percent_of_heat_by_frequency_cm-1": {"0 to 25": 10, "25 to 50": 29, "50 to 75": 19, "75 to 100": 13, "100 to 125": 9, "125 to 150": 8, "150 to 175": 4, "175 to 200": 2, "200 to 225": 2, "over 225": 4}, "percent_of_heat_by_branch": {"1": 18, "2": 31, "3": 25, "4": 6, "5": 6, "6": 5, "7 to 39": 10}, "modes_that_carry_the_most_heat": [{"branch": 3, "at": "q = (0, 1/7, 0)", "equivalent_wavevectors": 2, "frequency_cm-1": 43, "speed_km_per_s": 5.5, "lifetime_ps": 98, "percent_of_heat": 2.7}, {"branch": 2, "at": "q = (0, 1/7, 0)", "equivalent_wavevectors": 2, "frequency_cm-1": 20, "speed_km_per_s": 2.6, "lifetime_ps": 370, "percent_of_heat": 2.3}, {"branch": 1, "at": "q = (0, 0, 1/9)", "equivalent_wavevectors": 2, "frequency_cm-1": 19, "speed_km_per_s": 2.6, "lifetime_ps": 380, "percent_of_heat": 2.0}, {"branch": 2, "at": "q = (1/5, 1/7, 0)", "equivalent_wavevectors": 4, "frequency_cm-1": 27, "speed_km_per_s": 2.8, "lifetime_ps": 180, "percent_of_heat": 1.9}, {"branch": 3, "at": "q = (0, 1/7, 1/9)", "equivalent_wavevectors": 4, "frequency_cm-1": 56, "speed_km_per_s": 5.2, "lifetime_ps": 50, "percent_of_heat": 1.9}, {"branch": 3, "at": "q = (1/5, 1/7, −1/9)", "equivalent_wavevectors": 4, "frequency_cm-1": 56, "speed_km_per_s": 5.0, "lifetime_ps": 49, "percent_of_heat": 1.6}, {"branch": 3, "at": "q = (1/5, 0, 0)", "equivalent_wavevectors": 2, "frequency_cm-1": 30, "speed_km_per_s": 4.5, "lifetime_ps": 120, "percent_of_heat": 1.6}, {"branch": 3, "at": "q = (1/5, 1/7, 0)", "equivalent_wavevectors": 4, "frequency_cm-1": 48, "speed_km_per_s": 4.9, "lifetime_ps": 46, "percent_of_heat": 1.5}], "heat_capacity_weighted_anharmonic_linewidth_percent_of_frequency": 0.7, "cubic_forces_at_classical_thermal_displacements_percent_of_harmonic": 14, "four_phonon_percent_of_heat_carrying_phonons_scattering": 4, "tunnelling_percent_of_conductivity": 1}, "ground_state": {"method": "r²SCAN", "program": "dft", "energy_above_hull_meV_per_atom": 19, "magnetic_order": "none"}, "notes_on_the_results": {"notes": ["The direction of the lowest principal value lies along the normal to b and c.", "The conductivity would be 4% higher without four-phonon scattering, and 1% lower in the relaxation-time approximation.", "Our own correction for the longest sound waves, which phono3py's mesh samples poorly, gives 12% of the conductivity.", "By the fitted force constants, the lowest optical mode at Γ is 133 cm⁻¹, with 71% of its kinetic energy on Pt (46% on Pt1 and 25% on Pt2) and 26% on O (19% on O2); and the lowest mode of the waves that double the cell, at the zone-boundary point q = (1, 0, 0), is 47 cm⁻¹, moving the atoms mostly along c, with 81% of its kinetic energy on Pt (55% on Pt2 and 26% on Pt1) and 17% on O. A mode can be low because its atoms are heavy, so these shares needn't show which atom is held most loosely.", "A separate calculation of its harmonic spectrum, by frozen waves, found no imaginary mode at its own wavevectors.", "The remaining notes are on the crystal's structure and ground state.", "The crystal lies 19 meV per atom above another structure of this formula, a measured one (COD 1541069) in space group R-3m."]}, "run_times": {"this_property": ["Drawing of randomly displaced supercells: 2 s on 4 vCPUs (AMD EPYC).", "r²SCAN single point, 100 runs: from 5 s (52 atoms, 2×2×2 k-mesh) to 52 s (65 atoms, 3×3×3 k-mesh) on 16 vCPUs, summing to 21 min.", "r²SCAN single point, 12 runs (39 atoms): from 19 s (9 k-points) to 27 s (12 k-points) on 4 vCPUs (Intel Xeon), summing to 4.8 min.", "r²SCAN DFPT permittivity and Born charges with their ground state (13 atoms, 100 k-points, further k-points of its own for the field's response): 15 s on 16 vCPUs (Intel Xeon).", "phono3py and FourPhonon, phonon Boltzmann transport with three-phonon scattering and randomly sampled four-phonon processes, after a fit of force constants to given forces (13 atoms, 630 three-phonon q-points): 5.1 min on 16 vCPUs (AMD EPYC).", "Together these used 7.5 vCPU-hours."]}}